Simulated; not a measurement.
{"formula": "CsVO3", "space_group": "Pbcm", "property": "the gap, split-off energies, and Rashba and valley splittings of an insulator", "method": {"name": "a study of the band edges with spin–orbit coupling, starting from the crystal as relaxed in r²SCAN", "program": "dft", "settings": {"functional": "r2SCAN"}, "run_in": "r²SCAN with spin–orbit coupling", "as_run": ["The DFT code calculated the crystal again in r²SCAN with spin–orbit coupling, self-consistently and with no atom moved."], "in_general": "The DFT code finds the band edges self-consistently with spin–orbit coupling, on the ground state's structure. A Rashba or other linear coefficient is half the slope at which the spins' branches part, from where time reversal joins them. In r²SCAN, split-off energies lie typically 5% under the measurements in Carrier and Wei (arXiv:cond-mat/0403409). One giant Rashba splitting matches Sakano's photoemission (arXiv:1205.3005). The gaps are too narrow. The DFT code gives the levels and spins. Our own scripts take their differences and slopes, and take the crystal field out of a split-off energy by Hopfield's model."}, "notes": ["The DFT code calculated the crystal again in r²SCAN with spin–orbit coupling, self-consistently and with no atom moved.", "The crystal has an inversion, which with time reversal keeps every level twofold, so no band's spins are split."], "structure": {"cell": {"a": 5.458, "b": 12.305, "c": 5.783}, "sites": [["Cs", "4d", 0.0859, 0.0977, 0.25], ["V", "4d", 0.4494, 0.8279, 0.25], ["O", "4c", 0.4588, 0.25, 0], ["O", "4d", 0.1514, 0.8471, 0.25], ["O", "4d", 0.4102, 0.4451, 0.25]], "relaxed_in": "r²SCAN", "starting_structure": "a measured one from the Crystallography Open Database"}, "values": {"band_gap_with_spin–orbit_coupling_in_r²SCAN_in_eV": 3.48, "split-off_energy_of_the_valence_edge_in_r²SCAN_in_eV": null, "spin_splitting_at_the_valence_edge_in_r²SCAN_in_meV": 0, "linear_coefficient_of_the_valence_edge's_spin_splitting_in_r²SCAN_in_eV_Å": 0, "share_of_Rashba's_pattern_in_the_valence_edge's_spins_in_r²SCAN_in_%": 0, "share_of_the_valence_edge's_spins_on_one_axis_in_r²SCAN_in_%": null, "overall_share_of_the_valence_edge's_spins_on_one_axis_in_r²SCAN_in_%": null, "split-off_energy_of_the_conduction_edge_in_r²SCAN_in_eV": null, "spin_splitting_at_the_conduction_edge_in_r²SCAN_in_meV": 0, "linear_coefficient_of_the_conduction_edge's_spin_splitting_in_r²SCAN_in_eV_Å": 0, "share_of_Rashba's_pattern_in_the_conduction_edge's_spins_in_r²SCAN_in_%": 0, "share_of_the_conduction_edge's_spins_on_one_axis_in_r²SCAN_in_%": null, "overall_share_of_the_conduction_edge's_spins_on_one_axis_in_r²SCAN_in_%": null, "valley_splitting_of_the_valence_edge_in_r²SCAN_in_meV": 0}, "notes_on_the_results": {"notes": ["Band gap with the coupling: 3.48 eV, indirect, from a point near k = (0.5, 0, 0.33) to the zone-boundary point k = (0.5, 0, 0), against 3.49 eV without it. At the conduction edge's k-point the direct gap is only 18 meV wider. Here k is in the reciprocal axes of the conventional cell.", "Without the coupling, neither edge is a threefold level that lies clear of the other bands, so no split-off energy is given."]}, "run_times": {"this_calculation": ["r²SCAN+SOC single point with band energies (20 atoms, 24 k-points, with a search for the band edges over many further k-points): 19 s on 16 vCPUs (Intel Xeon)."]}}